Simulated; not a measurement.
{"material": "amorphous SiO₂/largely crystalline HfO₂ with an oxide layer of 75% Ga and 25% C", "family": "dipole layers between amorphous silica and largely crystalline hafnia", "design": {"dopant": "C", "codopant": "Ga", "share": 75}, "added_cations_1e14_per_cm2": {"C": 1.81, "Ga": 5.44}, "method": "Learned potentials made this structure. NEP89 quenched the two films, and PET-MAD relaxed them, and then, with every mass set to 25 u, melted the middle of the stack at 5000 K, held it at 3200 K for 4.5 ps, cooled it to 1400 K in 9 ps and then to 100 K, and relaxed it. r²SCAN at 500 eV (PAW, Γ point, dipole correction) then relaxed it for up to 12 steps, towards 0.12 eV/Å. Atoms tagged 0 stayed where the potentials put them, and those tagged 2 moved as one body. The undoped stacks' and crystalline oxides' values were calculated beforehand in the DFT code, with the same PAW files. A threshold shift is the vacuum step of a blank, which is the same stack with a layer of HfO₂, less this stack's. In trials with C alone, no chain of bonds joined the silica to the hafnia in 12 of 16 cells. The shift of such a cell is that of two separate faces with the oxide between them, and not of a bonded gate stack. About half of the carbon was free CO₂.", "check_against_measurements": "This method missed its check: for six elements, differences between mean shifts were 0.32 V off, where 0.25 was allowed and predicting no change gives 0.44. That supports a large change's direction, and not its size. The other quantities are unchecked. No measured shift was compared for C. No measured shift was compared for Ga.", "limits": "There is no silicon channel, gate metal or fixed charge, and the layer was put at the interface by hand. The potentials have no explicit long-range electrostatics. PET-MAD's energies favour large dipoles more than r²SCAN's do, so it probably exaggerates differences between layers. The slab's free faces can set its gap. The melt's height is fixed by an assumed volume for each oxide, which the added thickness mostly repeats.", "note": "This is one small glass. Its step scatters from glass to glass by 0.6 to 1.2 V, depending on the layer, so only the mean of many is a prediction. A state's shares are as the DFT code divides it among the atoms, and another division would give other shares.", "zero_of_the_shifts": "The blank only adds HfO₂ to HfO₂, which should shift nothing, yet its vacuum step lies 0.26 ± 0.05 V from that of the stack with no layer, for an unknown cause. So the zero of these shifts is unsure by about that much, and those from the blank were mostly more negative than the measured ones.", "threshold_shift_of_all_cells_V": {"mean": 0.051, "standard_error": 0.082, "cells": 126, "mean_from_the_stack_with_no_layer": 0.314}, "r2SCAN": {"vacuum_step_hafnia_less_silica_eV": -2.15, "slab_gap_eV": 3.903, "highest_filled_state_shares": {"O": 0.95, "Si": 0.0, "Hf": 0.01, "Ga": 0.01, "C": 0.03}, "lowest_empty_state_shares": {"O": 0.4, "Si": 0.0, "Hf": 0.6, "Ga": 0.0, "C": 0.0}, "threshold_shift_V": 0.151, "largest_force_left_eV_per_angstrom": 1.328, "dopants": {"C": {"effective_coordination_number": 2.33, "oxygen_bond_angstrom": 1.221, "share_of_its_oxygens_on_Si": 0.0, "share_of_its_oxygens_on_Hf": 0.2}, "Ga": {"effective_coordination_number": 4.06, "oxygen_bond_angstrom": 1.879, "share_of_its_oxygens_on_Si": 0.0, "share_of_its_oxygens_on_Hf": 0.9}}, "Si_O_Si_bridges": 47, "oxygens_on_one_Si": 2, "O_O_bonds": 0}, "HSE06_on_that_structure": {"vacuum_step_hafnia_less_silica_eV": -2.268, "slab_gap_eV": 5.081}, "structure_from_the_learned_potentials": {"cell_angstrom": [10.5, 10.5, 29.0], "elements": "O O O O Si O O Si O O O Si O O Si O O Si O O O O O O O O O O Si O Si O Si O O Si O Si O O O O Si O Si O O Si O O Si Si Si O O Si O O O O O Si Si O Si Si O Si Si Si O O O O O O O O O O O Hf Hf O Hf Hf O O O O O O O O O O O O O Hf O Hf O Hf O O O Hf O O O O Hf O O O O O Hf O Hf O Hf Hf Hf Hf Hf Hf Hf Hf O O O Hf Hf O O Hf O O O Hf O Hf Ga O Ga O Ga O C O O O O O O O Ga O O Ga O C Ga", "tags": "101111010100111100110011010010011000100010010101010101110000000101001001112111112221212111222121222222121211122211112212112111112122122222221112111111111111111111111", "positions_angstrom": [[0.937, 1.005, 10.325], [8.316, 8.392, 5.407], [6.433, 3.364, 10.246], [5.086, 6.085, 16.302], [1.27, 1.923, 13.078], [6.733, 1.448, 14.899], [6.318, 6.711, 5.228], [4.11, 2.385, 11.646], [1.421, 1.264, 5.482], [6.468, 0.729, 10.126], [6.534, 1.057, 5.907], [5.37, 5.598, 5.92], [4.27, 9.532, 10.04], [4.51, 5.116, 9.421], [8.563, 8.949, 11.459], [0.199, 2.954, 12.35], [9.181, 1.003, 5.548], [1.27, 0.757, 8.779], [8.129, 9.956, 12.656], [8.257, 2.159, 11.657], [0.269, 9.429, 5.683], [5.67, 9.144, 5.715], [8.246, 7.461, 12.08], [3.151, 7.366, 9.156], [2.613, 5.385, 7.523], [6.46, 5.782, 11.142], [7.86, 4.992, 8.084], [8.038, 2.604, 7.265], [5.452, 4.618, 10.616], [3.978, 0.631, 5.683], [2.709, 4.539, 6.139], [8.951, 6.176, 9.99], [2.814, 8.828, 9.812], [3.137, 3.019, 6.436], [5.168, 0.045, 7.98], [8.206, 8.943, 8.307], [1.642, 9.568, 8.955], [0.126, 0.5, 6.066], [1.202, 4.577, 5.547], [2.591, 0.856, 7.852], [2.768, 2.098, 12.456], [9.595, 8.329, 7.729], [6.825, 8.054, 5.99], [2.163, 9.069, 11.313], [2.78, 1.459, 6.351], [4.045, 1.649, 10.144], [8.992, 4.563, 5.745], [8.067, 6.033, 11.361], [10.44, 6.802, 5.754], [5.552, 1.853, 12.241], [10.389, 5.257, 6.227], [0.91, 10.117, 11.349], [3.793, 6.082, 8.364], [10.123, 9.204, 11.142], [9.597, 3.686, 9.926], [6.738, 1.997, 11.111], [3.939, 5.173, 5.251], [8.042, 10.459, 7.742], [7.034, 8.044, 7.618], [0.086, 0.824, 7.678], [4.993, 6.322, 7.321], [9.786, 8.22, 6.113], [7.77, 4.099, 6.735], [7.974, 8.953, 9.914], [9.235, 4.966, 8.954], [4.973, 0.395, 9.552], [6.305, 4.276, 6.076], [5.329, 0.082, 6.357], [9.362, 3.375, 11.536], [7.97, 1.132, 6.63], [10.423, 5.112, 7.862], [0.789, 0.396, 12.752], [1.751, 7.268, 16.419], [9.852, 1.429, 17.947], [5.731, 7.074, 23.718], [9.89, 7.139, 20.096], [4.555, 3.615, 20.124], [4.562, 0.011, 20.015], [1.7, 9.488, 17.649], [6.932, 1.554, 17.636], [8.494, 1.823, 21.955], [1.774, 8.82, 23.344], [4.36, 0.071, 22.244], [5.05, 6.935, 20.098], [9.607, 3.573, 22.244], [5.917, 5.13, 19.676], [5.772, 5.318, 21.761], [9.142, 1.972, 15.056], [9.648, 7.151, 16.368], [7.703, 9.971, 16.334], [8.173, 7.069, 23.77], [2.921, 0.071, 23.768], [3.245, 5.321, 21.956], [9.827, 3.539, 20.059], [0.48, 7.073, 23.716], [1.761, 2.256, 17.741], [5.731, 3.57, 23.719], [0.523, 8.819, 21.759], [2.922, 3.57, 23.772], [1.773, 5.32, 23.344], [8.172, 0.07, 23.768], [7.026, 8.82, 23.345], [7.341, 8.384, 18.573], [1.774, 1.818, 23.344], [1.898, 0.302, 19.782], [0.522, 5.321, 21.758], [9.802, 0.115, 20.119], [0.756, 9.133, 19.624], [1.918, 7.428, 19.553], [3.244, 1.822, 21.955], [8.496, 8.82, 21.955], [8.493, 5.322, 21.954], [8.897, 7.134, 18.278], [7.053, 0.102, 19.74], [10.354, 5.467, 18.209], [9.853, 8.992, 18.111], [8.172, 3.572, 23.771], [5.772, 1.813, 21.762], [3.225, 3.524, 18.46], [0.521, 1.812, 21.76], [1.068, 5.555, 19.747], [7.641, 5.634, 18.768], [7.024, 1.819, 23.346], [5.724, 8.812, 19.648], [3.362, 0.019, 18.127], [8.405, 0.009, 18.249], [0.237, 2.557, 16.191], [5.91, 1.769, 19.557], [4.359, 3.572, 22.248], [0.586, 1.869, 19.561], [2.922, 7.07, 23.769], [5.772, 8.818, 21.761], [2.678, 5.458, 18.27], [9.61, 0.072, 22.243], [7.024, 5.32, 23.346], [3.244, 8.821, 21.954], [0.481, 3.573, 23.714], [4.359, 7.073, 22.245], [5.732, 0.072, 23.717], [0.48, 0.071, 23.716], [4.343, 10.472, 16.426], [8.553, 0.124, 14.537], [7.114, 3.382, 19.734], [9.61, 7.071, 22.242], [0.49, 5.882, 16.423], [0.842, 4.34, 15.72], [2.939, 7.288, 17.879], [5.906, 8.821, 14.429], [8.614, 3.97, 18.737], [1.35, 1.997, 14.666], [5.528, 4.98, 16.583], [4.338, 1.85, 18.283], [6.271, 4.225, 15.865], [4.19, 8.594, 18.291], [1.862, 3.61, 19.919], [8.842, 3.641, 16.968], [4.38, 7.632, 13.152], [10.194, 9.797, 15.2], [6.023, 0.388, 16.176], [5.176, 4.455, 17.827], [4.329, 4.002, 11.625], [7.502, 2.736, 16.044], [8.7, 4.747, 12.154], [5.139, 8.218, 13.791], [0.455, 8.724, 16.399]]}, "structure_after_r2SCAN": {"cell_angstrom": [10.5, 10.5, 29.0], "elements": "O O O O Si O O Si O O O Si O O Si O O Si O O O O O O O O O O Si O Si O Si O O Si O Si O O O O Si O Si O O Si O O Si Si Si O O Si O O O O O Si Si O Si Si O Si Si Si O O O O O O O O O O O Hf Hf O Hf Hf O O O O O O O O O O O O O Hf O Hf O Hf O O O Hf O O O O Hf O O O O O Hf O Hf O Hf Hf Hf Hf Hf Hf Hf Hf O O O Hf Hf O O Hf O O O Hf O Hf Ga O Ga O Ga O C O O O O O O O Ga O O Ga O C Ga", "tags": "101111010100111100110011010010011000100010010101010101110000000101001001112111112221212111222121222222121211122211112212112111112122122222221112111111111111111111111", "positions_angstrom": [[0.938, 0.991, 10.327], [8.316, 8.392, 5.407], [6.448, 3.379, 10.198], [4.812, 6.513, 15.892], [1.273, 1.96, 13.037], [6.284, 1.778, 14.628], [6.318, 6.711, 5.228], [4.118, 2.408, 11.633], [1.421, 1.264, 5.482], [6.456, 0.736, 10.064], [6.534, 1.057, 5.907], [5.37, 5.598, 5.92], [4.232, 9.553, 10.05], [4.504, 5.104, 9.411], [8.491, 8.963, 11.446], [0.206, 2.942, 12.25], [9.181, 1.003, 5.548], [1.27, 0.757, 8.779], [7.837, 10.003, 12.489], [8.241, 2.15, 11.634], [0.269, 9.429, 5.683], [5.67, 9.144, 5.715], [8.261, 7.468, 12.088], [3.157, 7.364, 9.154], [2.613, 5.385, 7.523], [6.486, 5.792, 11.11], [7.86, 4.992, 8.084], [8.038, 2.604, 7.265], [5.472, 4.634, 10.589], [3.978, 0.631, 5.683], [2.709, 4.539, 6.139], [8.982, 6.178, 9.995], [2.793, 8.818, 9.8], [3.137, 3.019, 6.436], [5.168, 0.045, 7.98], [8.206, 8.943, 8.307], [1.632, 9.565, 8.938], [0.126, 0.5, 6.066], [1.202, 4.577, 5.547], [2.591, 0.856, 7.852], [2.801, 2.177, 12.51], [9.595, 8.329, 7.729], [6.825, 8.054, 5.99], [2.112, 9.017, 11.289], [2.78, 1.459, 6.351], [4.014, 1.66, 10.14], [8.992, 4.563, 5.745], [8.084, 6.044, 11.355], [10.44, 6.802, 5.754], [5.562, 1.844, 12.166], [10.389, 5.257, 6.227], [0.908, 10.118, 11.367], [3.793, 6.082, 8.364], [10.056, 9.289, 11.256], [9.568, 3.669, 9.901], [6.734, 2.0, 11.035], [3.939, 5.173, 5.251], [8.042, 10.459, 7.742], [7.034, 8.044, 7.618], [0.086, 0.824, 7.678], [4.993, 6.322, 7.321], [9.786, 8.22, 6.113], [7.77, 4.099, 6.735], [7.97, 8.924, 9.9], [9.235, 4.966, 8.954], [4.944, 0.403, 9.538], [6.305, 4.276, 6.076], [5.329, 0.082, 6.357], [9.346, 3.372, 11.501], [7.97, 1.132, 6.63], [10.423, 5.112, 7.862], [0.933, 0.4, 12.764], [1.171, 7.583, 16.088], [9.334, 1.759, 17.597], [5.127, 7.464, 23.338], [9.269, 7.531, 19.72], [3.933, 4.034, 19.723], [3.96, 0.435, 19.635], [1.143, 9.804, 17.327], [6.422, 1.912, 17.315], [7.889, 2.213, 21.575], [1.169, 9.21, 22.964], [3.756, 0.461, 21.865], [4.45, 7.337, 19.73], [9.003, 3.963, 21.865], [5.289, 5.537, 19.269], [5.168, 5.707, 21.382], [8.723, 2.322, 14.684], [9.085, 7.459, 15.973], [7.169, 10.283, 16.021], [7.569, 7.459, 23.39], [2.317, 0.46, 23.388], [2.64, 5.711, 21.576], [9.233, 3.898, 19.699], [-0.124, 7.462, 23.336], [1.319, 2.38, 17.455], [5.127, 3.96, 23.34], [-0.081, 9.209, 21.379], [2.317, 3.96, 23.392], [1.169, 5.71, 22.964], [7.568, 0.46, 23.388], [6.421, 9.209, 22.965], [6.774, 8.777, 18.257], [1.169, 2.208, 22.964], [1.297, 0.623, 19.493], [-0.083, 5.711, 21.378], [9.187, 0.474, 19.748], [0.154, 9.479, 19.271], [1.321, 7.801, 19.249], [2.64, 2.212, 21.576], [7.891, 9.21, 21.575], [7.889, 5.711, 21.574], [8.297, 7.498, 17.887], [6.453, 0.476, 19.413], [9.762, 5.852, 17.871], [9.279, 9.333, 17.728], [7.568, 3.962, 23.392], [5.167, 2.202, 21.382], [2.652, 3.911, 18.016], [-0.083, 2.202, 21.38], [0.494, 5.914, 19.384], [7.035, 6.009, 18.373], [6.42, 2.209, 22.966], [5.114, 9.214, 19.268], [2.739, 0.497, 17.764], [7.83, 0.35, 17.944], [-0.234, 2.766, 15.896], [5.346, 2.163, 19.197], [3.754, 3.962, 21.868], [0.035, 2.21, 19.22], [2.317, 7.46, 23.39], [5.168, 9.208, 21.382], [2.152, 5.878, 17.982], [9.006, 0.461, 21.863], [6.42, 5.71, 22.966], [2.64, 9.21, 21.575], [-0.123, 3.962, 23.334], [3.755, 7.462, 21.865], [5.127, 0.462, 23.338], [-0.124, 0.461, 23.336], [3.816, 10.873, 16.123], [8.054, 0.456, 14.254], [6.507, 3.797, 19.379], [9.006, 7.461, 21.863], [-0.08, 6.174, 16.081], [0.506, 4.567, 15.682], [2.311, 7.733, 17.575], [5.334, 9.183, 13.978], [8.025, 4.353, 18.385], [1.135, 2.16, 14.612], [5.089, 5.365, 16.177], [3.828, 2.28, 17.898], [5.766, 4.524, 15.485], [3.583, 9.008, 17.946], [1.258, 3.965, 19.459], [8.336, 3.987, 16.634], [4.409, 7.386, 12.791], [9.703, 10.223, 14.946], [5.506, 0.742, 15.89], [4.602, 4.868, 17.394], [4.374, 4.017, 11.622], [7.024, 3.102, 15.7], [8.709, 4.745, 12.143], [4.868, 8.278, 13.388], [-0.098, 9.033, 16.063]]}, "run_times": ["melt and quench of 2 cells with the learned potential PET-MAD, 64 runs (165 atoms): 2,053 to 5,381 s each on 4 vCPUs (AMD EPYC, Intel Xeon).", "r²SCAN relaxation, 126 runs (165 atoms): 139 to 1,157 s each on 16 vCPUs (AMD EPYC, Intel Xeon).", "HSE06 single point, 4 runs (165 atoms): 400 to 751 s each on 16 vCPUs (AMD EPYC, Intel Xeon)."]}